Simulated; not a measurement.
{"formula": "V8Cr", "space_group": "I4/mmm", "property": "relaxed structure and formation energy", "method": {"name": "r²SCAN", "program": "dft", "known_error": "On magnetic metals in our tests, it missed measured formation enthalpies by 0.08 eV per atom and volumes by 2% on average. Its competing phases and elements may have used one too. Put on one zero, their energies agreed within 0.13 meV per atom in nine of ten, but about one magnetic run in fifty ended in another state."}, "notes": ["A learned potential took the relaxation's first steps, and DFT finished it. No distortion of lower symmetry was looked for, except any that an order of spins or orbitals brings, so the crystal may be unstable against one.", "The hull is built from a list of measured and predicted phases of these elements, in the same method. Most of those were relaxed by a learned potential and then loosely by DFT, which in a few left the potential's cell as it was.", "In our tests the cohesive energies of 22 transition metals missed by 0.4 eV per atom on average, and a compound carries its elements' errors in proportion.", "The states at the Fermi level are averaged over about 0.1 eV.", "A label such as V1 counts that element's sites, in the structure's order.", "The formation energy is relative to bcc V and antiferromagnetic bcc Cr.", "Our list of phases has no other structure of this formula, so none was compared.", "r²SCAN puts the magnetic metals Cr, Fe and Co too low in energy beside many of their compounds, so one that has been made can seem unstable, most of all where that element is among its competing phases. In our tests, the formation energies of CoSb, Co₂P, Zr₂Co, HfCo₂, FeGe, FeSi and Cr₃Si lay about 0.1 to 0.2 eV per atom above measured ones, but those of Pt's alloys with Cr or Fe (CrPt₃, FePt, FePt₃ and Fe₃Pt) lay about as far below."], "caution": "Some of these results are doubtful; see the notes after them.", "structure": {"cell": {"a": 8.938, "c": 2.962}, "sites": [["V", "8h", 0.338, 0.338, 0], ["V", "8i", 0.3332, 0, 0], ["Cr", "2a", 0, 0, 0]], "relaxed_in": "r²SCAN", "before_relaxation": {"source": "a calculated one from the Alexandria database", "space_group": "I4/mmm", "cell": {"a": 8.954, "c": 2.973}, "sites": [["V", "8h", 0.3372, 0.3372, 0], ["V", "8i", 0.3335, 0, 0], ["Cr", "2a", 0, 0, 0]]}}, "values": {"formation_energy_eV_per_atom": 0.01, "energy_above_hull_meV_per_atom": 10, "cohesive_energy_eV_per_atom": 4.53, "band_gap_eV": 0.0, "states_at_fermi_level_per_eV_per_atom": 1.27, "unenhanced_sommerfeld_coefficient_mJ_per_K2_per_mol_of_atoms": 3.0, "density_g_per_cm3": 6.45, "volume_Å3_per_atom": 13.14, "magnetic_order": "antiferromagnetic", "kind_of_order_is_decided_in_this_method": true, "net_moment_μB_per_formula_unit": 0.0, "dimensions_of_bonding": 3, "is_polar": false, "nearest_neighbours_Å": {"V–Cr": 2.53, "V–V": 2.57}, "neighbours": {"V1": "2 Cr at 2.53 Å and 12 V at 2.57 to 3.02 Å", "V2": "13 V (8 at 2.57 to 2.58 and 5 at 2.96 to 3.02 Å) and 1 Cr at 2.98 Å", "Cr": "12 V (8 at 2.53 and 4 at 2.98 Å) and 2 Cr at 2.96 Å"}, "lowest_mixture_of_other_formulas": [{"formula": "V", "share_of_atoms": 0.889}, {"formula": "Cr", "share_of_atoms": 0.111}], "energy_above_that_mixture_meV_per_atom": 10}, "notes_on_the_results": {"notes": ["The relaxed crystal is itself among the listed phases, one from Alexandria.", "DFT often gives a metal weak moments that the real one lacks, so this one's may not be real.", "In its magnetic order, a distortion strains the crystal by up to 2.1% and shifts atoms by up to 0.02 Å, which is averaged out in the structure that is given."]}, "run_times": {"relaxation_and_ground_state": ["The learned potential PET-OMat, first guess at the structure, which DFT may not use (9 atoms): 7 s on 4 vCPUs (AMD EPYC).", "r²SCAN single point, 40 runs (9 atoms): from 5 s (375 k-points, light settings) to 60 s (375 k-points, spin-polarised, light settings) on 4 vCPUs (AMD EPYC), summing to 21 min.", "r²SCAN single point, 28 runs (spin-polarised): from 8 s (9 atoms, 375 k-points, light settings) to 64 s (18 atoms, 324 k-points, light settings) on 16 vCPUs (AMD EPYC), summing to 9.3 min.", "r²SCAN relaxation, 6 runs: from 8 s (9 atoms, 768 k-points, 4 steps) to 50 s (18 atoms, 384 k-points, spin-polarised, 6 steps) on 16 vCPUs (AMD EPYC), summing to 2.7 min.", "r²SCAN single point, 3 runs (9 atoms, spin-polarised, light settings): from 43 s (324 k-points) to 1.8 min (375 k-points) on 4 vCPUs (AMD EPYC), summing to 3.6 min.", "r²SCAN single point (18 atoms, 162 k-points, spin-polarised, light settings): 26 s on 16 vCPUs (AMD EPYC).", "r²SCAN single point with band energies (18 atoms, 384 k-points, bands at 266 k-points, spin-polarised): 76 s on 16 vCPUs (AMD EPYC).", "Together these used 5.3 vCPU-hours."]}}